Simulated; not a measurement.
{"formula": "YScAl2", "space_group": "Fm-3m", "property": "orbital make-up of the electronic states", "method": {"name": "r²SCAN, with Löwdin's projections of the states", "program": "our DFT code", "known_error": "In our tests on 61 crystals, our DFT code and VASP agreed within 0.05 eV on a centre and 1 point on a share nine times in ten, but another choice of orbitals often changes a share by 10 to 60% of itself, and typically moves a centre by 0.1 eV, or by 0.3 for an early metal's d and 0.7 for a metal's p."}, "notes": ["Our DFT code projects the states on free atoms' orbitals, made orthogonal by Löwdin's method, and our own script averages over energy, so counts and shares are approximate.", "A shell's centre is the mean energy of the middle 80% of its filled states, over all its element's atoms, and its marks are the means around their 10% and 90% points. Its count includes its share of the bonds, so a formally empty shell has one too.", "Energies are from the Fermi level, and states are counted down to −17 eV. A shell may have gaps between its marks, so its centre is a mean and needn't be a level. Weight in a distant band can pull a mark far out, and the centre too.", "Densities of states are of both spins, and are converged to about 5%, except beside narrow peaks and in dips. Those at the Fermi level are averaged over about 0.1 eV, so beside a steep edge they take in its tail.", "The rest of the states lies in shells that aren't named, such as most elements' outer s, or in no orbital, as between the atoms. Most metals' empty p shells aren't projected on, so their neighbours' counts and shares take in part of that weight.", "The d shells of Y and Sc are wide enough to take in part of the neighbours' states, so their weight in the filled states and at the Fermi level can be too high."], "caution": "The crystal's structure or ground state is in some doubt; see the notes after the results.", "structure": {"cell": {"a": 6.979}, "sites": [["Y", "4a", 0, 0, 0], ["Sc", "4b", 0.5, 0.5, 0.5], ["Al", "8c", 0.25, 0.25, 0.25]], "relaxed_in": "r²SCAN", "starting_structure": "a calculated one from the Alexandria database"}, "values": {"filled_shells": {"Y 4d": {"electrons_per_atom": 2.5, "centre_eV": -2.36, "lower_mark_eV": -5.3, "upper_mark_eV": -0.5}, "Sc 3d": {"electrons_per_atom": 1.8, "centre_eV": -1.7, "lower_mark_eV": -4.7, "upper_mark_eV": -0.3}, "Al 3p": {"electrons_per_atom": 2.2, "centre_eV": -2.49, "lower_mark_eV": -5.5, "upper_mark_eV": -0.9}}, "states_at_the_fermi_level_per_eV_per_atom": 0.32, "mean_states_per_eV_per_atom_in_ranges_from_the_fermi_level": {"−1.5 to 0 eV": 0.49, "−0.3 to 0 eV": 0.37, "0 to 0.3 eV": 0.35, "0 to 1.5 eV": 1.01}, "shares_at_the_fermi_level_percent": {"Sc 3d": 38, "Y 4d": 28, "Al 3p": 19, "the rest": 16}, "states_at_the_fermi_level_per_eV_per_atom_of_its_element": {"Y 4d": 0.36, "Sc 3d": 0.49, "Al 3p": 0.12}}, "ground_state": {"method": "r²SCAN", "program": "our DFT code", "energy_above_hull_meV_per_atom": 53, "magnetic_order": "none"}, "notes_on_the_results": {"notes": ["Within 1.5 eV of the Fermi level the density of states, per eV and atom and averaged over about 0.1 eV, is highest (1.60) at +1.05 eV. Within 1.5 eV of the Fermi level it is lowest (0.24) at +0.05 eV.", "The remaining notes are on the crystal's structure and ground state.", "Another structure of this formula, one from Alexandria in space group P4/mmm, lies 17 meV per atom below the crystal."]}, "run_times": {"this_property": ["Our DFT code, r²SCAN single point with density of states (4 atoms, 9×9×9 k-mesh, 16×16×16 k-mesh for the density of states): 14 s on 4 vCPUs (Intel Xeon)."]}}